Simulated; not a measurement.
{"formula": "Ti5Ru3", "space_group": "P4/mmm", "property": "Mössbauer parameters", "of": {"nucleus": "99Ru"}, "method": {"name": "r²SCAN", "program": "dft", "known_error": "In our tests its isomer shifts missed 11 measured ones by 0.06 mm/s on average, of a range of 1.9."}, "notes": ["The parameters are for atoms at rest. Velocities are for the γ ray of 89.4 keV. The coupling is eQVzz, for the excited level's tabulated quadrupole moment Q of +231 mb (Stone, IAEA, INDC(NDS)-0833, 2021). A site's number counts its element's sites in the structure's order.", "The isomer shift is against Ru metal, from the density at the nucleus by a straight line that is fitted to the measured shifts of 11 sites. Four of those are complex ions, which we calculated in salts of our own choice. We haven't compared this nucleus's calculated couplings with measured ones."], "structure": {"cell": {"a": 3.073, "c": 12.664}, "sites": [["Ti", "1a", 0, 0, 0], ["Ti", "2g", 0, 0, 0.2394], ["Ti", "2h", 0.5, 0.5, 0.381], ["Ru", "1b", 0, 0, 0.5], ["Ru", "2h", 0.5, 0.5, 0.1215]], "relaxed_in": "r²SCAN", "starting_structure": "a calculated one from the Alexandria database"}, "values": {"sites": {"Ru1": {"isomer_shift_mm_per_s": 0.05, "quadrupole_coupling_mm_per_s": -0.05, "Vzz_1e21_V_per_m2": -0.66, "asymmetry": 0, "Vzz_axis": "along c"}, "Ru2": {"isomer_shift_mm_per_s": 0.05, "quadrupole_coupling_mm_per_s": -0.04, "Vzz_1e21_V_per_m2": -0.49, "asymmetry": 0, "Vzz_axis": "along c"}}, "mean_isomer_shift_mm_per_s": 0.05}, "ground_state": {"method": "r²SCAN", "program": "dft", "energy_above_hull_meV_per_atom": 8, "magnetic_order": "none"}, "notes_on_the_results": {"notes": ["By Löwdin's projections, Ru1's d orbitals hold 7.47 electrons, and dxy + dx²−y² − (dxz + dyz)/2 − dz² is 0.00, with z along the axis of Vzz; Ru2's d orbitals hold 7.45 electrons, and dxy + dx²−y² − (dxz + dyz)/2 − dz² is −0.01, with z along the axis of Vzz. These counts move charge from anions to cations, so they compare only between sites with like neighbours, and to about 0.03 electron. A positive imbalance makes Vzz more positive, but uneven p orbitals, which aren't counted, often outweigh it."]}, "run_times": {"this_property": ["r²SCAN single point with electric field gradients (8 atoms, 3,528 k-points): 14 s on 16 vCPUs (AMD EPYC).", "r²SCAN single point with electric field gradients (8 atoms, 1,536 k-points): 23 s on 4 vCPUs (AMD EPYC).", "r²SCAN single point (8 atoms, 768 k-points): 19 s on 4 vCPUs (AMD EPYC).", "Together these used 6.5 vCPU-minutes."]}}